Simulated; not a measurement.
{"material": "amorphous SiO₂/largely crystalline HfO₂ with an oxide layer of 75% P and 25% La", "family": "dipole layers between amorphous silica and largely crystalline hafnia", "design": {"dopant": "La", "codopant": "P", "share": 75}, "added_cations_1e14_per_cm2": {"La": 1.81, "P": 5.44}, "method": "Learned potentials made this structure. NEP89 quenched the two films, and PET-MAD relaxed them, and then, with every mass set to 25 u, melted the middle of the stack at 5000 K, held it at 3200 K for 4.5 ps, cooled it to 1400 K in 9 ps and then to 100 K, and relaxed it. r²SCAN at 500 eV (PAW, Γ point, dipole correction) then relaxed it for up to 12 steps, towards 0.12 eV/Å. Atoms tagged 0 stayed where the potentials put them, and those tagged 2 moved as one body. The undoped stacks' and crystalline oxides' values were calculated beforehand in the DFT code, with the same PAW files. A threshold shift is the vacuum step of a blank, which is the same stack with a layer of HfO₂, less this stack's. In trials with P alone, no chain of bonds joined the silica to the hafnia in 3 of 16 cells. The shift of such a cell is that of two separate faces with the oxide between them, and not of a bonded gate stack.", "check_against_measurements": "This method missed its check: for six elements, differences between mean shifts were 0.32 V off, where 0.25 was allowed and predicting no change gives 0.44. That supports a large change's direction, and not its size. The other quantities are unchecked. No measured shift was compared for P.", "limits": "There is no silicon channel, gate metal or fixed charge, and the layer was put at the interface by hand. The potentials have no explicit long-range electrostatics. PET-MAD's energies favour large dipoles more than r²SCAN's do, so it probably exaggerates differences between layers. The slab's free faces can set its gap. The melt's height is fixed by an assumed volume for each oxide, which the added thickness mostly repeats.", "note": "This is one small glass. Its step scatters from glass to glass by 0.6 to 1.2 V, depending on the layer, so only the mean of many is a prediction. A state's shares are as the DFT code divides it among the atoms, and another division would give other shares.", "zero_of_the_shifts": "The blank only adds HfO₂ to HfO₂, which should shift nothing, yet its vacuum step lies 0.26 ± 0.05 V from that of the stack with no layer, for an unknown cause. So the zero of these shifts is unsure by about that much, and those from the blank were mostly more negative than the measured ones.", "threshold_shift_of_all_cells_V": {"mean": -0.51, "standard_error": 0.103, "cells": 127, "mean_from_the_stack_with_no_layer": -0.246}, "r2SCAN": {"vacuum_step_hafnia_less_silica_eV": -0.833, "slab_gap_eV": 3.905, "highest_filled_state_shares": {"Si": 0.0, "O": 0.95, "Hf": 0.05, "P": 0.0, "La": 0.0}, "lowest_empty_state_shares": {"Si": 0.0, "O": 0.37, "Hf": 0.61, "P": 0.0, "La": 0.02}, "threshold_shift_V": -0.772, "largest_force_left_eV_per_angstrom": 0.112, "dopants": {"La": {"effective_coordination_number": 4.61, "oxygen_bond_angstrom": 2.376, "share_of_its_oxygens_on_Si": 0.2, "share_of_its_oxygens_on_Hf": 0.3}, "P": {"effective_coordination_number": 3.96, "oxygen_bond_angstrom": 1.537, "share_of_its_oxygens_on_Si": 0.17, "share_of_its_oxygens_on_Hf": 0.62}}, "Si_O_Si_bridges": 45, "oxygens_on_one_Si": 6, "O_O_bonds": 0}, "structure_from_the_learned_potentials": {"cell_angstrom": [10.5, 10.5, 31.0], "elements": "Si Si O O Si O O Si O Si Si Si O O O O Si Si O O O O Si O O O O O Si O Si O O O O O Si O Si O Si O O O O O O O O O Si O Si Si Si Si O Si O O O O O Si Si O O O O O O Si O Hf O Hf O O O O O O O O O Hf O Hf Hf O O O O O O Hf Hf O Hf Hf O O O O O O Hf Hf O Hf Hf Hf O O Hf O Hf O O Hf O Hf O O Hf Hf O Hf O O O O O O Hf O O O O Hf O Hf O O P P O O O O O O O O O O La O O La O O O O O P P P O P", "tags": "01100001000110100010110101011010010101101011100000010111000111101101010122212111112121121221121211112112222111212221222222221211222111221122111111111111111111111111111111", "positions_angstrom": [[4.136, 7.156, 6.694], [7.246, 9.846, 12.679], [6.871, 1.851, 10.453], [8.192, 3.64, 9.012], [0.783, 10.255, 6.346], [3.46, 0.611, 9.378], [5.888, 6.121, 8.912], [3.831, 6.825, 11.892], [10.328, 5.417, 8.291], [1.398, 2.364, 6.839], [1.23, 7.497, 6.265], [5.945, 7.184, 13.85], [8.094, 9.223, 11.423], [1.045, 3.868, 6.415], [2.645, 2.998, 10.454], [9.166, 0.664, 9.211], [3.33, 0.616, 7.77], [4.938, 7.411, 9.309], [4.398, 6.766, 13.443], [4.761, 0.127, 7.231], [9.403, 0.093, 16.115], [8.76, 4.054, 16.13], [5.347, 4.935, 7.89], [3.979, 1.06, 11.638], [4.253, 4.158, 8.799], [6.373, 8.573, 13.192], [7.31, 9.97, 7.447], [1.062, 6.386, 10.385], [9.091, 7.966, 11.156], [4.71, 5.647, 6.575], [8.085, 2.97, 10.465], [0.608, 2.029, 8.22], [0.932, 1.259, 5.71], [1.176, 0.914, 10.582], [3.703, 7.352, 8.253], [3.588, 5.33, 11.288], [5.804, 9.42, 7.515], [5.084, 3.263, 11.338], [8.011, 5.292, 12.584], [8.168, 1.87, 7.065], [10.454, 1.553, 9.677], [9.794, 10.191, 6.942], [0.482, 4.0, 15.023], [6.246, 0.602, 12.46], [2.571, 7.809, 11.893], [0.265, 6.257, 5.822], [1.03, 7.616, 7.894], [5.348, 8.243, 6.447], [2.071, 10.156, 7.364], [5.714, 8.797, 9.019], [7.937, 3.423, 7.439], [9.647, 2.525, 10.725], [8.584, 0.428, 7.689], [2.749, 1.375, 10.597], [3.931, 3.985, 10.424], [1.128, 7.044, 11.896], [6.418, 3.913, 7.262], [10.377, 4.962, 6.728], [2.784, 7.264, 5.837], [4.896, 7.483, 10.909], [10.474, 8.19, 11.982], [7.704, 4.069, 11.596], [8.274, 10.384, 13.801], [0.256, 6.779, 9.059], [5.531, 1.666, 11.451], [9.474, 7.689, 9.593], [2.973, 2.084, 7.141], [8.517, 6.559, 11.749], [0.846, 8.879, 5.495], [1.193, 5.945, 13.029], [8.918, 4.305, 6.484], [8.618, 0.907, 15.006], [3.577, 0.319, 25.441], [10.197, 7.317, 23.978], [6.063, 2.067, 23.678], [8.253, 5.208, 21.483], [6.061, 5.566, 23.685], [3.822, 3.829, 16.513], [2.544, 7.149, 21.027], [9.801, 3.909, 21.955], [6.154, 7.455, 15.441], [7.236, 1.537, 15.67], [0.812, 9.065, 23.685], [7.523, 7.115, 21.469], [0.81, 5.568, 23.691], [5.11, 4.518, 18.075], [7.89, 8.905, 19.724], [2.284, 2.068, 25.07], [4.444, 0.01, 18.183], [8.826, 3.816, 25.446], [8.786, 2.072, 23.482], [4.57, 8.779, 16.901], [4.771, 0.218, 21.906], [3.539, 2.074, 23.486], [10.166, 7.574, 21.74], [10.197, 3.817, 23.975], [1.546, 3.299, 19.159], [7.094, 4.804, 18.434], [8.891, 4.152, 18.209], [5.707, 1.883, 21.183], [6.062, 9.066, 23.682], [9.293, 2.284, 14.375], [1.048, 7.176, 18.603], [3.538, 9.065, 23.489], [3.575, 3.816, 25.444], [8.784, 5.566, 23.489], [2.283, 5.566, 25.074], [9.048, 2.128, 21.24], [4.809, 9.05, 19.732], [3.647, 8.969, 21.421], [2.283, 9.065, 25.073], [6.213, 7.612, 20.041], [8.826, 0.319, 25.436], [8.824, 7.317, 25.448], [7.532, 9.065, 25.07], [4.901, 7.351, 21.809], [10.2, 0.317, 23.969], [6.384, 3.816, 25.496], [3.534, 5.566, 23.488], [7.534, 2.068, 25.066], [3.574, 7.316, 25.443], [4.95, 0.317, 23.971], [6.387, 0.319, 25.496], [1.134, 3.815, 25.502], [0.743, 6.456, 20.452], [7.532, 5.565, 25.073], [9.014, 4.695, 13.717], [3.738, 5.343, 21.089], [1.137, 0.318, 25.496], [1.134, 7.319, 25.505], [6.384, 7.317, 25.498], [10.49, 9.949, 19.346], [9.697, 6.785, 17.013], [7.459, 0.864, 21.1], [4.946, 3.816, 23.97], [8.786, 9.063, 23.488], [1.867, 9.757, 20.961], [9.348, 5.602, 19.871], [0.812, 2.069, 23.682], [4.947, 7.315, 23.972], [6.538, 0.28, 17.667], [8.917, 9.156, 21.384], [4.806, 3.765, 21.811], [1.69, 4.724, 20.731], [9.532, 3.765, 14.853], [3.077, 2.456, 16.293], [1.92, 2.509, 17.341], [9.924, 0.332, 21.844], [8.214, 2.14, 17.961], [0.502, 4.841, 17.942], [9.979, 2.956, 19.519], [7.383, 3.441, 21.068], [2.668, 2.523, 14.846], [2.428, 10.146, 18.562], [3.887, 1.198, 16.631], [1.523, 1.467, 19.978], [8.901, 9.035, 17.646], [3.524, 4.069, 19.278], [4.822, 1.438, 19.516], [2.484, 4.97, 14.605], [5.891, 2.733, 17.376], [6.59, 7.665, 17.87], [1.636, 6.394, 16.274], [6.742, 5.854, 13.42], [5.143, 5.922, 19.708], [5.448, 7.553, 16.843], [1.416, 10.457, 19.672], [6.964, 1.694, 17.212], [4.702, 6.227, 16.979], [0.61, 6.326, 17.365]]}, "structure_after_r2SCAN": {"cell_angstrom": [10.5, 10.5, 31.0], "elements": "Si Si O O Si O O Si O Si Si Si O O O O Si Si O O O O Si O O O O O Si O Si O O O O O Si O Si O Si O O O O O O O O O Si O Si Si Si Si O Si O O O O O Si Si O O O O O O Si O Hf O Hf O O O O O O O O O Hf O Hf Hf O O O O O O Hf Hf O Hf Hf O O O O O O Hf Hf O Hf Hf Hf O O Hf O Hf O O Hf O Hf O O Hf Hf O Hf O O O O O O Hf O O O O Hf O Hf O O P P O O O O O O O O O O La O O La O O O O O P P P O P", "tags": "01100001000110100010110101011010010101101011100000010111000111101101010122212111112121121221121211112112222111212221222222221211222111221122111111111111111111111111111111", "positions_angstrom": [[4.136, 7.156, 6.694], [7.231, 9.745, 12.646], [6.864, 1.796, 10.414], [8.192, 3.64, 9.012], [0.783, 10.255, 6.346], [3.46, 0.611, 9.378], [5.888, 6.121, 8.912], [3.812, 6.775, 11.902], [10.328, 5.417, 8.291], [1.398, 2.364, 6.839], [1.23, 7.497, 6.265], [5.919, 7.1, 13.868], [8.043, 9.069, 11.401], [1.045, 3.868, 6.415], [2.635, 2.974, 10.432], [9.166, 0.664, 9.211], [3.33, 0.616, 7.77], [4.938, 7.411, 9.309], [4.386, 6.708, 13.439], [4.761, 0.127, 7.231], [9.217, -0.165, 16.122], [8.504, 3.88, 16.179], [5.347, 4.935, 7.89], [3.953, 1.033, 11.648], [4.253, 4.158, 8.799], [6.384, 8.498, 13.257], [7.31, 9.97, 7.447], [1.071, 6.362, 10.374], [9.078, 7.841, 11.182], [4.71, 5.647, 6.575], [8.068, 2.928, 10.45], [0.608, 2.029, 8.22], [0.932, 1.259, 5.71], [1.167, 0.892, 10.574], [3.703, 7.352, 8.253], [3.606, 5.287, 11.276], [5.804, 9.42, 7.515], [5.078, 3.193, 11.3], [7.985, 5.178, 12.609], [8.168, 1.87, 7.065], [10.456, 1.55, 9.678], [9.794, 10.191, 6.942], [0.297, 3.976, 15.214], [6.218, 0.477, 12.374], [2.535, 7.73, 11.947], [0.265, 6.257, 5.822], [1.03, 7.616, 7.894], [5.348, 8.243, 6.447], [2.071, 10.156, 7.364], [5.714, 8.797, 9.019], [7.937, 3.423, 7.439], [9.642, 2.52, 10.718], [8.584, 0.428, 7.689], [2.734, 1.355, 10.603], [3.931, 3.95, 10.414], [1.111, 6.94, 11.921], [6.418, 3.913, 7.262], [10.377, 4.962, 6.728], [2.784, 7.264, 5.837], [4.844, 7.477, 10.905], [10.442, 8.072, 12.029], [7.648, 3.977, 11.606], [8.305, 10.334, 13.686], [0.256, 6.779, 9.059], [5.52, 1.594, 11.415], [9.464, 7.643, 9.608], [2.973, 2.084, 7.141], [8.549, 6.408, 11.754], [0.846, 8.879, 5.495], [1.186, 5.802, 13.017], [8.918, 4.305, 6.484], [8.543, 0.73, 15.009], [3.314, -0.025, 25.465], [9.934, 6.972, 24.001], [5.8, 1.723, 23.701], [7.973, 4.832, 21.513], [5.797, 5.222, 23.708], [3.472, 3.535, 16.601], [2.284, 6.786, 21.111], [9.552, 3.552, 21.976], [6.073, 7.317, 15.47], [7.091, 1.302, 15.568], [0.548, 8.721, 23.709], [7.209, 6.696, 21.46], [0.546, 5.223, 23.715], [4.838, 4.19, 18.08], [7.628, 8.556, 19.747], [2.021, 1.723, 25.093], [4.221, -0.312, 18.158], [8.562, 3.471, 25.47], [8.523, 1.728, 23.506], [4.334, 8.407, 16.928], [4.516, -0.116, 21.919], [3.276, 1.73, 23.509], [9.86, 7.26, 21.774], [9.933, 3.472, 23.998], [1.274, 2.977, 19.188], [6.805, 4.428, 18.579], [8.615, 3.831, 18.273], [5.494, 1.519, 21.204], [5.798, 8.722, 23.706], [9.265, 2.135, 14.506], [0.738, 6.907, 18.731], [3.274, 8.72, 23.513], [3.312, 3.472, 25.468], [8.52, 5.222, 23.513], [2.019, 5.221, 25.098], [8.83, 1.766, 21.28], [4.541, 8.745, 19.737], [3.393, 8.63, 21.437], [2.019, 8.721, 25.096], [5.929, 7.269, 20.045], [8.562, -0.025, 25.46], [8.561, 6.972, 25.471], [7.268, 8.721, 25.094], [4.656, 7.042, 21.819], [9.936, -0.027, 23.993], [6.121, 3.471, 25.519], [3.271, 5.222, 23.511], [7.27, 1.723, 25.09], [3.311, 6.972, 25.466], [4.686, -0.027, 23.995], [6.123, -0.026, 25.519], [0.871, 3.471, 25.525], [0.474, 6.136, 20.548], [7.268, 5.221, 25.096], [8.903, 4.506, 13.766], [3.461, 4.974, 21.086], [0.873, -0.027, 25.519], [0.871, 6.974, 25.529], [6.12, 6.973, 25.522], [10.251, 9.725, 19.286], [9.534, 6.582, 16.985], [7.255, 0.425, 21.204], [4.683, 3.472, 23.994], [8.522, 8.718, 23.511], [1.615, 9.386, 20.903], [9.091, 5.238, 19.926], [0.548, 1.724, 23.706], [4.683, 6.97, 23.995], [6.266, 0.003, 17.497], [8.592, 8.883, 21.429], [4.572, 3.421, 21.818], [1.434, 4.384, 20.756], [9.38, 3.632, 14.962], [2.739, 2.166, 16.324], [1.57, 2.18, 17.355], [9.716, -0.02, 21.867], [7.934, 1.839, 17.921], [0.229, 4.582, 17.998], [9.71, 2.603, 19.529], [7.147, 3.023, 21.107], [2.36, 2.295, 14.875], [2.202, 9.899, 18.542], [3.576, 0.922, 16.656], [1.298, 1.161, 20.037], [8.668, 8.786, 17.661], [3.277, 3.676, 19.304], [4.71, 1.107, 19.478], [2.339, 4.801, 14.718], [5.653, 2.485, 17.191], [6.363, 7.312, 17.904], [1.521, 6.151, 16.463], [6.728, 5.787, 13.421], [4.772, 5.64, 19.65], [5.275, 7.232, 16.826], [1.182, 10.164, 19.655], [6.719, 1.427, 17.094], [4.603, 5.855, 16.815], [0.392, 6.071, 17.451]]}, "run_times": ["melt and quench of 2 cells with the learned potential PET-MAD, 64 runs (170 atoms): 2,454 to 5,757 s each on 4 vCPUs (AMD EPYC, Intel Xeon).", "r²SCAN relaxation, 128 runs (170 atoms): 108 to 1,222 s each on 16 vCPUs (AMD EPYC, Intel Xeon).", "HSE06 single point, 4 runs (170 atoms): 408 to 921 s each on 16 vCPUs (AMD EPYC, Intel Xeon)."]}